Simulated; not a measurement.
{"formula": "AlWO4", "space_group": "P2_1/c", "property": "band gap", "method": {"name": "HSE06, without phonons or spin–orbit coupling", "program": "our DFT code", "known_error": "In our one test on a magnet of a 4d or 5d metal HSE06's gap was about 2 eV wider than the measured one, and in 44 magnetic insulators of 3d metals it missed by 0.7 eV on average."}, "notes": ["Those differ slightly, which adds to the error of any difference between the runs, and can by itself fail a check.", "Whether the gap is direct is judged in the zone of the magnetic cell, which is twice as large as the crystal's primitive cell and folds its bands.", "Spin–orbit coupling, which is left out, may change this gap.", "An atomic sphere holds only a third to three quarters of a 4d or 5d ion's spin.", "The remaining notes are on the crystal's structure and ground state.", "The gap in r²SCAN+U may be too narrow, but a U on Mo or W can also open a gap in a crystal that is really a metal.", "The magnetic orders were compared without spin–orbit coupling, which is strong on W, and can change which is lowest.", "r²SCAN+U can choose the wrong magnetic order, or give one to a crystal that really has none.", "A U can give moments to a compound with one d electron that really has none, as it does the metal SrVO₃, and VO₂, whose ions really pair."], "caution": "Some of these results are doubtful; see the notes after them.", "values": {"band_gap_eV": 0.69, "gap_type": "indirect", "least_direct_gap_eV": 0.93, "band_gap_with_spin_orbit_eV": null, "sizes_of_the_largest_moments_within_atomic_spheres_μB": {"W": 0.46}}, "structure": {"cell": {"a": 5.405, "b": 4.499, "c": 5.431, "beta": 112.84}, "sites": [["Al", "2a", 0, 0, 0], ["W", "2d", 0.5, 0, 0.5], ["O", "4e", 0.1468, 0.197, 0.3392], ["O", "4e", 0.3404, 0.6929, 0.64]], "relaxed_in": "r²SCAN+U (U = 3 eV on W)", "starting_structure": "a calculated one from the Alexandria database"}, "ground_state": {"method": "r²SCAN+U", "program": "our DFT code", "energy_above_hull_meV_per_atom": 51, "band_gap_eV": 0.96, "band_gap_with_spin_orbit_eV": 0.96, "magnetic_order": "antiferromagnetic"}, "repeats": [{"of": "a hybrid functional", "report": ["Where the record gives no value, any figure that this repeat has for it isn't a value either.", "VASP repeated HSE06 on the ground state's structure, at the same band edges, and found a gap of 0.71 eV. It ran on a coarse k-mesh. Its gap is corrected by the change in our DFT code's from that mesh to a finer one, which is +0.02 eV and is included in that figure.", "Moments in HSE06: W 0.46 (0.47 before) μB, with a net moment of 0.00 μB per formula unit."], "run_times": {"this_calculation": ["Our DFT code, HSE06 single point with band energies (24 atoms, 4 k-points, bands at 3 k-points, spin-polarised): 26 s on 16 vCPUs (AMD EPYC)."]}}], "notes_on_the_results": {"notes": ["HSE06 can hold up moments and open a false gap in a compound of a 4d or 5d metal that is really a metal, as many ruthenates and molybdates are.", "HSE06 with spin–orbit coupling isn't set up here for magnets. The change that the coupling makes in r²SCAN+U would leave a gap of 0.69 eV, but what it does to this partly filled shell there needn't hold in HSE06.", "The remaining notes are on the crystal's structure and ground state.", "The crystal lies 51 meV per atom above another structure of this formula, a measured one (COD 1544388) in space group C2/m."]}, "run_times": {"this_property": ["Our DFT code, HSE06 single point with band energies (24 atoms, 32 k-points, bands at 5 k-points, spin-polarised): 60 s on 16 vCPUs (AMD EPYC).", "Our DFT code, PBEsol+U single point, 2 runs (24 atoms, 12 k-points, spin-polarised): 6 to 7 s each on 4 vCPUs (AMD EPYC).", "Our DFT code, PBEsol+U search for the lowest filling of the orbitals (24 atoms, 12 k-points, spin-polarised, light settings): 57 s on 4 vCPUs (Intel Xeon).", "Our DFT code, HSE06 single point with band energies (24 atoms, 32 k-points, bands at 5 k-points, spin-polarised): 3.9 min on 16 vCPUs (AMD EPYC).", "Together these used 83 vCPU-minutes."]}}